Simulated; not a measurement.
{"formula": "Mn2Pd3Au4", "space_group": "C2/m", "property": "orbital make-up of the electronic states", "method": {"name": "r²SCAN, with Löwdin's projections of the states", "program": "our DFT code", "known_error": "In our tests on 61 crystals, our DFT code and VASP agreed within 0.05 eV on a centre and 1 point on a share nine times in ten, but another choice of orbitals often changes a share by 10 to 60% of itself, and typically moves a centre by 0.1 eV, or by 0.3 for an early metal's d and 0.7 for a metal's p."}, "notes": ["Our DFT code projects the states on free atoms' orbitals, made orthogonal by Löwdin's method, and our own script averages over energy, so counts and shares are approximate.", "A shell's centre is the mean energy of the middle 80% of its filled states, over all its element's atoms, and its marks are the means around their 10% and 90% points. Its count includes its share of the bonds, so a formally empty shell has one too.", "Energies are from the Fermi level, and states are counted down to −12 eV. A shell may have gaps between its marks, so its centre is a mean and needn't be a level. Weight in a distant band can pull a mark far out, and the centre too.", "Densities of states are of both spins, and are converged to about 5%, except beside narrow peaks and in dips. Those at the Fermi level are averaged over about 0.1 eV, so beside a steep edge they take in its tail.", "These states are calculated without spin–orbit coupling, which would split Au 5d.", "The remaining notes are on the crystal's structure and ground state.", "r²SCAN can give a metal moments that are too large, or that the real one lacks, and can choose the wrong order."], "caution": "Some of these results are doubtful; see the notes after them.", "values": {"filled_shells": {"Mn 3d": {"electrons_per_atom": 5.4, "centre_eV": -3.34, "lower_mark_eV": -5.3, "upper_mark_eV": -1.7}, "Pd 4d": {"electrons_per_atom": 9.5, "centre_eV": -2.56, "lower_mark_eV": -5.1, "upper_mark_eV": -1.1}, "Au 5d": {"electrons_per_atom": 9.7, "centre_eV": -4.61, "lower_mark_eV": -6.2, "upper_mark_eV": -2.2}}, "states_at_the_fermi_level_per_eV_per_atom": 0.3, "mean_states_per_eV_per_atom_in_ranges_from_the_fermi_level": {"−1.5 to 0 eV": 0.79, "−0.3 to 0 eV": 0.33, "0 to 0.3 eV": 0.29, "0 to 1.5 eV": 0.36}, "shares_at_the_fermi_level_percent": {"Pd 4d": 25, "Mn 3d": 14, "Au 5d": 10, "the rest": 51}, "states_at_the_fermi_level_per_eV_per_atom_of_its_element": {"Mn 3d": 0.18, "Pd 4d": 0.23, "Au 5d": 0.069}}, "structure": {"cell": {"a": 8.999, "b": 4.005, "c": 8.471, "beta": 108.89}, "sites": [["Mn", "4i", 0.3301, 0, 0.7707], ["Pd", "2a", 0, 0, 0], ["Pd", "4i", 0.3315, 0, 0.4434], ["Au", "4i", 0.0027, 0, 0.333], ["Au", "4i", 0.334, 0, 0.1093]], "relaxed_in": "r²SCAN", "starting_structure": "a calculated one from the Alexandria database"}, "ground_state": {"method": "r²SCAN", "program": "our DFT code", "energy_above_hull_meV_per_atom": 29, "magnetic_order": "antiferromagnetic"}, "repeats": [{"of": "the analysis of the shells", "report": ["VASP has no result, since this run didn't finish."]}, {"of": "the analysis of the Fermi level", "report": ["VASP has no result, since this run didn't finish."]}], "notes_on_the_results": {"notes": ["Within 1.5 eV of the Fermi level the density of states, per eV and atom and averaged over about 0.1 eV, is highest (1.66) at −1.30 eV. Within 1.5 eV of the Fermi level it is lowest (0.29) at +0.10 eV.", "The rest of the states lies in shells that aren't named, such as most elements' outer s, or in no orbital, as between the atoms. At the Fermi level it is so large that the named shells are a poor description. Most metals' empty p shells aren't projected on, so their neighbours' counts and shares take in part of that weight."]}, "run_times": {"this_property": ["Our DFT code, r²SCAN single point with density of states (18 atoms, 10×10×10 k-mesh, 18×18×18 k-mesh for the density of states, spin-polarised): 11 min on 16 vCPUs (AMD EPYC)."]}}